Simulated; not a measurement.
{"material": "amorphous SiO₂/largely crystalline HfO₂ with an oxide layer of 50% Mo and 50% Pr", "family": "dipole layers between amorphous silica and largely crystalline hafnia", "design": {"dopant": "Pr", "codopant": "Mo", "share": 50}, "added_cations_1e14_per_cm2": {"Mo": 3.63, "Pr": 3.63}, "method": "Learned potentials made this structure. NEP89 quenched the two films, and PET-MAD relaxed them, and then, with every mass set to 25 u, melted the middle of the stack at 5000 K, held it at 3200 K for 4.5 ps, cooled it to 1400 K in 9 ps and then to 100 K, and relaxed it. r²SCAN in our DFT code at 500 eV (PAW, Γ point, dipole correction) then relaxed it for up to 12 steps, towards 0.12 eV/Å. Atoms tagged 0 stayed where the potentials put them, and those tagged 2 moved as one body. The undoped stacks' and crystalline oxides' values were calculated beforehand in our DFT code, with the same PAW files. A threshold shift is the vacuum step of a blank, which is the same stack with a layer of HfO₂, less this stack's. The learned potential is poor for open 4f shells, so it melted La in place of Pr, and only the DFT relaxation tells the two apart. There Pr is trivalent, with its 4f electrons held in the core, so their levels are left out of the gap.", "check_against_measurements": "This method missed its check: for six elements, differences between mean shifts were 0.32 V off, where 0.25 was allowed and predicting no change gives 0.44. That supports a large change's direction, and not its size. The other quantities are unchecked. No measured shift was compared for Mo. No measured shift was compared for Pr.", "limits": "There is no silicon channel, gate metal or fixed charge, and the layer was put at the interface by hand. The potentials have no explicit long-range electrostatics. PET-MAD's energies favour large dipoles more than r²SCAN's do, so it probably exaggerates differences between layers. The slab's free faces can set its gap. The melt's height is fixed by an assumed volume for each oxide, which the added thickness mostly repeats.", "note": "This is one small glass. Its step scatters from glass to glass by 0.6 to 1.2 V, depending on the layer, so only the mean of many is a prediction. A state's shares are as our DFT code divides it among the atoms, and another division would give other shares.", "caution": "Some of these results are doubtful; see the notes after them.", "zero_of_the_shifts": "The blank only adds HfO₂ to HfO₂, which should shift nothing, yet its vacuum step lies 0.26 ± 0.05 V from that of the stack with no layer, for an unknown cause. So the zero of these shifts is unsure by about that much, and those from the blank were mostly more negative than the measured ones.", "threshold_shift_of_all_cells_V": {"mean": -0.447, "standard_error": 0.077, "cells": 127, "mean_from_the_stack_with_no_layer": -0.185}, "r2SCAN": {"vacuum_step_hafnia_less_silica_eV": -0.937, "slab_gap_eV": 2.866, "highest_filled_state_shares": {"O": 0.95, "Si": 0.0, "Hf": 0.05, "Mo": 0.0, "Pr": 0.0}, "lowest_empty_state_shares": {"O": 0.37, "Si": 0.0, "Hf": 0.04, "Mo": 0.58, "Pr": 0.01}, "threshold_shift_V": 0.189, "largest_force_left_eV_per_angstrom": 0.085, "dopants": {"Mo": {"effective_coordination_number": 4.08, "oxygen_bond_angstrom": 1.788, "share_of_its_oxygens_on_Si": 0.06, "share_of_its_oxygens_on_Hf": 0.56}, "Pr": {"effective_coordination_number": 5.79, "oxygen_bond_angstrom": 2.439, "share_of_its_oxygens_on_Si": 0.45, "share_of_its_oxygens_on_Hf": 0.41}}, "Si_O_Si_bridges": 44, "oxygens_on_one_Si": 8, "O_O_bonds": 0}, "structure_from_the_learned_potentials": {"cell_angstrom": [10.5, 10.5, 30.0], "elements": "O Si Si O Si Si O O O O O O O O Si Si O Si O O Si O Si O O O O O O O O O Si Si Si Si O Si O O O O O O O O O Si Si Si O O Si O Si Si Si O O Si O Si O O O O O O O O Si O O O O Hf O Hf Hf O O Hf O O Hf O O O O O O O O O Hf O O O O Hf Hf O Hf Hf Hf O O Hf O Hf O O Hf Hf Hf O Hf O Hf Hf O Hf O O O O O O O O O O O O Hf O O Hf O O Hf Hf O O Mo O O O Pr O Pr O O Pr O Mo O Mo O O O O O O Mo O O Pr O O", "tags": "00111101010010011110101010000111100000111001111110000100010111100000100121211221211121122222111212121221122221222221121211111112212111122221121211111111111111111111111111", "positions_angstrom": [[3.792, 8.636, 7.667], [7.759, 6.128, 5.934], [9.804, 1.041, 9.407], [5.571, 9.764, 12.478], [10.312, 8.77, 8.787], [0.092, 8.378, 11.675], [2.529, 9.743, 5.738], [4.083, 5.375, 9.882], [0.84, 8.974, 7.541], [9.496, 7.395, 8.879], [9.82, 1.981, 8.07], [0.315, 0.647, 6.05], [0.657, 8.659, 10.147], [5.934, 2.507, 5.644], [5.158, 8.145, 8.408], [5.878, 0.661, 11.807], [7.951, 3.706, 11.865], [3.183, 1.129, 9.107], [4.809, 1.862, 11.995], [5.305, 6.587, 8.026], [1.775, 0.017, 11.214], [7.894, 6.068, 7.545], [5.016, 6.417, 10.762], [7.062, 10.428, 5.598], [6.509, 3.144, 9.672], [6.581, 5.103, 5.486], [7.075, 1.338, 7.796], [5.059, 8.904, 5.36], [7.426, 7.683, 5.525], [5.117, 7.919, 10.047], [9.141, 8.865, 12.092], [6.228, 0.58, 10.216], [7.342, 4.311, 10.435], [0.003, 4.905, 6.073], [1.467, 10.311, 6.823], [2.9, 5.617, 5.867], [6.392, 8.9, 7.666], [5.436, 4.038, 5.951], [2.278, 1.123, 12.282], [2.948, 3.55, 12.714], [8.843, 1.76, 10.492], [0.161, 3.307, 5.92], [8.515, 2.015, 5.747], [6.452, 5.609, 10.799], [1.1, 4.992, 13.794], [0.623, 0.788, 10.327], [3.016, 10.345, 10.136], [8.48, 2.132, 12.022], [6.101, 1.666, 9.028], [7.073, 1.446, 6.177], [10.377, 5.223, 7.672], [4.625, 1.343, 8.375], [3.629, 8.592, 6.031], [8.697, 4.903, 9.734], [6.535, 8.962, 6.027], [9.963, 1.967, 6.45], [4.356, 5.309, 8.291], [3.024, 2.427, 10.132], [9.2, 5.596, 5.352], [3.264, 2.296, 11.777], [1.378, 9.303, 12.27], [2.379, 4.066, 14.194], [9.339, 10.069, 8.878], [1.372, 5.433, 5.399], [4.016, 4.548, 5.28], [2.956, 5.472, 7.492], [5.168, 4.098, 7.566], [2.117, 0.875, 7.896], [9.634, 2.174, 13.167], [3.246, 7.139, 5.459], [9.157, 5.873, 8.525], [4.206, 8.006, 17.423], [4.363, 7.61, 24.72], [4.728, 2.567, 16.97], [0.866, 10.424, 24.675], [6.202, 0.055, 20.634], [2.585, 9.557, 19.11], [0.865, 3.804, 23.185], [4.366, 9.056, 23.198], [2.331, 7.069, 19.719], [6.117, 5.219, 22.704], [2.753, 5.293, 20.526], [10.05, 6.986, 19.957], [6.484, 6.724, 18.121], [4.364, 3.803, 23.187], [9.041, 5.308, 15.803], [5.719, 3.612, 14.212], [6.117, 10.469, 22.714], [0.864, 5.17, 24.66], [7.863, 10.423, 24.675], [7.867, 5.17, 24.66], [2.615, 5.218, 22.704], [7.874, 4.008, 21.133], [6.829, 8.673, 16.202], [2.482, 0.529, 20.43], [7.862, 2.366, 24.716], [6.137, 9.082, 19.207], [7.862, 7.61, 24.719], [7.781, 1.176, 20.286], [6.114, 6.466, 24.29], [0.812, 8.385, 19.338], [4.363, 2.364, 24.718], [0.865, 9.057, 23.2], [7.975, 8.034, 19.298], [7.725, 5.035, 17.447], [2.616, 2.689, 22.903], [9.615, 7.943, 22.909], [7.865, 9.057, 23.199], [9.614, 10.47, 22.719], [6.192, 5.107, 20.58], [6.114, 7.943, 22.907], [2.614, 10.47, 22.716], [9.614, 6.464, 24.29], [9.613, 1.222, 24.299], [2.614, 6.465, 24.29], [1.049, 0.202, 14.713], [9.503, 5.128, 20.499], [0.865, 2.366, 24.715], [9.511, 0.268, 20.639], [6.114, 1.218, 24.297], [2.655, 1.831, 18.828], [5.481, 5.661, 13.988], [4.335, 9.356, 21.108], [4.649, 1.302, 20.245], [0.637, 1.364, 20.373], [7.44, 3.164, 16.452], [9.498, 9.477, 19.063], [9.614, 2.691, 22.905], [4.369, 10.422, 24.672], [4.372, 3.94, 20.983], [4.366, 5.169, 24.661], [7.687, 6.43, 20.426], [0.903, 4.428, 20.907], [9.252, 4.416, 18.625], [4.154, 8.183, 19.51], [9.615, 5.218, 22.703], [6.113, 2.69, 22.904], [7.863, 3.805, 23.186], [2.615, 7.944, 22.908], [3.006, 4.392, 18.778], [4.38, 2.917, 19.003], [2.614, 1.22, 24.298], [7.904, 9.185, 21.102], [0.865, 7.61, 24.719], [10.341, 6.7, 16.49], [2.068, 3.058, 15.381], [1.061, 5.521, 16.874], [0.846, 9.408, 21.087], [2.287, 7.1, 13.623], [8.806, 6.964, 17.598], [1.17, 3.162, 17.577], [8.848, 10.363, 14.827], [7.241, 6.499, 13.495], [9.371, 5.448, 13.439], [6.162, 4.119, 18.818], [5.654, 7.459, 16.542], [4.859, 7.467, 14.831], [5.971, 2.557, 15.675], [7.296, 1.163, 12.521], [0.616, 8.118, 17.296], [0.017, 7.299, 14.805], [6.194, 0.95, 15.166], [0.423, 6.873, 12.133], [6.141, 5.642, 15.977], [10.102, 1.066, 14.756], [3.47, 5.26, 14.544], [4.459, 6.496, 12.269], [7.326, 8.95, 13.616], [10.043, 1.955, 16.269], [4.647, 6.477, 20.454]]}, "structure_after_r2SCAN": {"cell_angstrom": [10.5, 10.5, 30.0], "elements": "O Si Si O Si Si O O O O O O O O Si Si O Si O O Si O Si O O O O O O O O O Si Si Si Si O Si O O O O O O O O O Si Si Si O O Si O Si Si Si O O Si O Si O O O O O O O O Si O O O O Hf O Hf Hf O O Hf O O Hf O O O O O O O O O Hf O O O O Hf Hf O Hf Hf Hf O O Hf O Hf O O Hf Hf Hf O Hf O Hf Hf O Hf O O O O O O O O O O O O Hf O O Hf O O Hf Hf O O Mo O O O Pr O Pr O O Pr O Mo O Mo O O O O O O Mo O O Pr O O", "tags": "00111101010010011110101010000111100000111001111110000100010111100000100121211221211121122222111212121221122221222221121211111112212111122221121211111111111111111111111111", "positions_angstrom": [[3.792, 8.636, 7.667], [7.759, 6.128, 5.934], [9.855, 1.062, 9.434], [5.686, 9.853, 12.51], [10.328, 8.772, 8.793], [0.17, 8.384, 11.605], [2.529, 9.743, 5.738], [4.086, 5.382, 9.879], [0.84, 8.974, 7.541], [9.5, 7.402, 8.883], [9.82, 1.981, 8.07], [0.315, 0.647, 6.05], [0.757, 8.648, 10.091], [5.934, 2.507, 5.644], [5.158, 8.145, 8.408], [5.963, 0.742, 11.824], [7.999, 3.788, 11.872], [3.189, 1.132, 9.108], [4.883, 1.939, 12.004], [5.305, 6.587, 8.026], [1.85, 0.009, 11.204], [7.894, 6.068, 7.545], [5.022, 6.439, 10.734], [7.062, 10.428, 5.598], [6.528, 3.167, 9.67], [6.581, 5.103, 5.486], [7.075, 1.338, 7.796], [5.059, 8.904, 5.36], [7.426, 7.683, 5.525], [5.128, 7.939, 10.035], [9.244, 8.962, 11.952], [6.274, 0.626, 10.225], [7.352, 4.332, 10.442], [0.003, 4.905, 6.073], [1.467, 10.311, 6.823], [2.9, 5.617, 5.867], [6.392, 8.9, 7.666], [5.436, 4.038, 5.951], [2.386, 1.083, 12.28], [2.94, 3.537, 12.734], [8.957, 1.843, 10.53], [0.161, 3.307, 5.92], [8.515, 2.015, 5.747], [6.45, 5.624, 10.805], [1.199, 5.164, 13.748], [0.692, 0.79, 10.33], [3.071, 10.331, 10.111], [8.585, 2.239, 12.057], [6.104, 1.687, 9.028], [7.073, 1.446, 6.177], [10.377, 5.223, 7.672], [4.625, 1.343, 8.375], [3.629, 8.592, 6.031], [8.698, 4.915, 9.73], [6.535, 8.962, 6.027], [9.963, 1.967, 6.45], [4.356, 5.309, 8.291], [3.051, 2.423, 10.145], [9.2, 5.596, 5.352], [3.316, 2.307, 11.793], [1.459, 9.276, 12.239], [2.423, 4.18, 14.183], [9.374, 10.085, 8.924], [1.372, 5.433, 5.399], [4.016, 4.548, 5.28], [2.956, 5.472, 7.492], [5.168, 4.098, 7.566], [2.117, 0.875, 7.896], [9.726, 2.371, 13.207], [3.246, 7.139, 5.459], [9.157, 5.873, 8.525], [4.232, 8.508, 17.203], [4.46, 8.35, 24.429], [4.924, 2.989, 16.814], [0.962, 11.164, 24.384], [6.301, 0.734, 20.335], [2.682, 10.217, 18.798], [0.962, 4.544, 22.894], [4.462, 9.796, 22.907], [2.4, 7.747, 19.454], [6.214, 5.959, 22.412], [2.845, 5.975, 20.24], [10.142, 7.681, 19.663], [6.512, 7.244, 17.97], [4.461, 4.543, 22.896], [9.119, 5.692, 15.66], [6.033, 3.883, 14.088], [6.214, 11.209, 22.422], [0.961, 5.909, 24.369], [7.959, 11.163, 24.384], [7.964, 5.91, 24.369], [2.712, 5.958, 22.413], [7.953, 4.732, 20.856], [6.825, 8.994, 15.905], [2.573, 1.17, 20.135], [7.959, 3.106, 24.425], [6.221, 9.734, 18.926], [7.959, 8.35, 24.428], [7.868, 1.854, 19.962], [6.211, 7.206, 23.999], [0.902, 9.061, 19.01], [4.46, 3.104, 24.427], [0.962, 9.797, 22.909], [8.061, 8.691, 18.996], [7.814, 5.528, 17.28], [2.712, 3.429, 22.612], [9.712, 8.683, 22.618], [7.961, 9.797, 22.908], [9.71, 11.209, 22.428], [6.274, 5.829, 20.288], [6.211, 8.682, 22.616], [2.711, 11.21, 22.425], [9.711, 7.204, 23.999], [9.71, 1.962, 24.008], [2.711, 7.205, 23.999], [1.294, 0.48, 14.753], [9.598, 5.844, 20.266], [0.961, 3.106, 24.424], [9.591, 0.944, 20.305], [6.211, 1.958, 24.006], [2.781, 2.444, 18.578], [5.579, 5.875, 13.915], [4.406, 10.061, 20.818], [4.742, 1.983, 20.021], [0.685, 2.054, 19.908], [7.667, 3.578, 16.432], [9.577, 10.128, 18.74], [9.71, 3.43, 22.614], [4.465, 11.162, 24.381], [4.474, 4.647, 20.712], [4.462, 5.909, 24.37], [7.801, 7.136, 20.188], [0.995, 5.11, 20.652], [9.4, 4.996, 18.446], [4.229, 8.851, 19.243], [9.712, 5.958, 22.412], [6.21, 3.43, 22.613], [7.96, 4.545, 22.895], [2.712, 8.684, 22.617], [3.06, 5.005, 18.533], [4.463, 3.567, 18.759], [2.711, 1.96, 24.007], [8.004, 9.885, 20.803], [0.961, 8.35, 24.428], [10.407, 7.172, 16.291], [1.962, 3.255, 15.389], [1.105, 5.978, 16.691], [0.945, 10.138, 20.768], [2.369, 7.163, 13.556], [8.838, 7.507, 17.334], [1.065, 3.65, 17.596], [9.135, 10.525, 14.742], [7.319, 6.742, 13.416], [9.428, 5.564, 13.36], [6.269, 4.699, 18.606], [5.635, 7.825, 16.355], [4.757, 7.644, 14.711], [6.249, 2.902, 15.616], [7.402, 1.242, 12.511], [0.711, 8.623, 17.002], [0.063, 7.61, 14.562], [6.541, 1.282, 15.211], [0.437, 6.867, 12.02], [6.188, 5.986, 15.898], [10.326, 1.296, 14.821], [3.594, 5.298, 14.487], [4.45, 6.564, 12.224], [7.57, 9.148, 13.541], [10.164, 2.068, 16.393], [4.702, 7.169, 20.218]]}, "notes_on_the_results": {"known_limit": "Where our DFT code holds a lanthanide's 4f shell in the core, it uses pslibrary's PAW files with an added f projector. That projector was set by agreement with VASP, so a repeat in VASP isn't wholly independent. "}, "run_times": ["melt and quench of 2 cells with the learned potential PET-MAD, 64 runs (170 atoms): 4,188 to 8,327 s each on 4 vCPUs (AMD EPYC).", "r²SCAN relaxation in our DFT code, 128 runs (170 atoms): 178 to 1,289 s each on 16 vCPUs (AMD EPYC, Intel Xeon).", "HSE06 single point in our DFT code, 4 runs (170 atoms): 519 to 1,327 s each on 16 vCPUs (AMD EPYC, Intel Xeon)."]}